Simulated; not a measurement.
{"formula": "YRuCuSi2", "space_group": "I-4m2", "property": "electric field gradients and quadrupole couplings", "method": {"name": "r²SCAN", "program": "dft", "known_error": "In our tests on 74 crystals, 83 quadrupole couplings of various elements lay typically 10% from the measured ones, and within 25% four times in five, though small ones can be far off."}, "notes": ["The gradients are for atoms at rest. Vzz is the tensor's principal value of largest size. A coupling is the size of eQVzz/h, for the isotope's tabulated quadrupole moment Q (Stone, IAEA, INDC(NDS)-0833, 2021)."], "caution": "Some of these results are doubtful; see the notes after them.", "structure": {"cell": {"a": 3.988, "c": 10.031}, "sites": [["Y", "2a", 0, 0, 0], ["Ru", "2c", 0, 0.5, 0.25], ["Cu", "2d", 0, 0.5, 0.75], ["Si", "4e", 0, 0, 0.3798]], "relaxed_in": "r²SCAN", "starting_structure": "a calculated one from the Open Quantum Materials Database"}, "values": {"sites": {"Y": {"Vzz_1e21_V_per_m2": -1.08, "asymmetry": 0.0}, "Ru": {"Vzz_1e21_V_per_m2": -5.72, "asymmetry": 0.0, "isotope": "101Ru", "quadrupole_coupling_size_MHz": 63.6, "highest_NQR_line_MHz": 19.1}, "Cu": {"Vzz_1e21_V_per_m2": 1.84, "asymmetry": 0.0, "Vzz_axis": "along c", "isotope": "63Cu", "quadrupole_coupling_size_MHz": 9.79, "highest_NQR_line_MHz": 4.89}, "Si": {"Vzz_1e21_V_per_m2": -2.29, "asymmetry": 0.04}}}, "ground_state": {"method": "r²SCAN", "program": "dft", "energy_above_hull_meV_per_atom": 84, "magnetic_order": "none"}, "notes_on_the_results": {"notes": ["By Löwdin's projections, Cu's d orbitals hold 9.65 electrons, and dxy + dx²−y² − (dxz + dyz)/2 − dz² is 0.00, with z along the axis of Vzz. These counts move charge from anions to cations, so they compare only between sites with like neighbours, and to about 0.03 electron. A positive imbalance makes Vzz more positive, but uneven p orbitals, which aren't counted, often outweigh it.", "At Y, Ru and Si, a coarser mesh of k-points may change the gradient by up to a quarter, or by 0.04 × 10²¹ V/m² where it is small."]}, "run_times": {"this_property": ["r²SCAN single point with electric field gradients, 2 runs (5 atoms): 23 s (2,304 k-points) and 45 s (5,400 k-points) on 4 vCPUs (AMD EPYC).", "r²SCAN single point (5 atoms, 1,125 k-points): 14 s on 4 vCPUs (AMD EPYC).", "Together these used 5.5 vCPU-minutes."]}}